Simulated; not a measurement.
{"formula": "CuCrS2", "space_group": "R3m", "property": "Bader charges", "method": {"name": "r²SCAN, with Bader's analysis of the density", "program": "our DFT code", "known_error": "In our tests on over 100 crystals, our DFT code's and VASP's mean charges of an element differed by 0.01 e in the median, and by about 0.3 e at most, in perchlorates, where our DFT code's match a calculation with all the electrons."}, "notes": ["Sites are numbered by element in the order of the structure's list, and are given only where an element's atoms differ by 0.05 e or more.", "A Bader charge is not an oxidation state: in a salt it's usually smaller, and in an alloy it also counts how the atoms share the space.", "Our own script averages the atoms' charges, and gives any maximum of the density on a bond between two like atoms of a non-metal or metalloid to those atoms.", "The remaining notes are on the crystal's structure and ground state.", "r²SCAN can choose the wrong magnetic order, or give one to a crystal that really has none."], "caution": "The crystal's structure or ground state is in some doubt; see the notes after the results.", "values": {"mean_charges_e": {"Cu": 0.56, "Cr": 1.38, "S": -0.97}, "charges_of_unlike_sites_e": {"S1": -1.01, "S2": -0.92}, "mean_basin_volumes_Å3": {"Cu": 13.5, "Cr": 9.6, "S": 21.1}}, "structure": {"cell": {"a": 3.513, "c": 18.343}, "sites": [["Cu", "3a", 0, 0, 0], ["Cr", "3a", 0, 0, 0.1466], ["S", "3a", 0, 0, 0.4007], ["S", "3a", 0, 0, 0.8807]], "relaxed_in": "r²SCAN", "starting_structure": "a measured one from the Crystallography Open Database"}, "ground_state": {"method": "r²SCAN", "program": "our DFT code", "energy_above_hull_meV_per_atom": 10, "magnetic_order": "antiferromagnetic"}, "notes_on_the_results": {"notes": ["The remaining notes are on the crystal's structure and ground state.", "Learned potentials relaxed some other structures of this formula and put them higher, and DFT didn't calculate them, so one may still be lower.", "Without a U, the gap in r²SCAN of a compound with moments on an open d shell can be several times too narrow."]}, "run_times": {"this_property": ["Our DFT code, r²SCAN single point with Bader charges (8 atoms, 800 k-points, spin-polarised): 22 s on 16 vCPUs (AMD EPYC)."]}}